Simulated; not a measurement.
{"formula": "BaAu2SnGe", "space_group": "P4/nmm", "property": "Mössbauer parameters", "of": {"nucleus": "119Sn"}, "method": {"name": "r²SCAN", "program": "dft", "known_error": "In our tests its isomer shifts missed 27 measured ones by 0.12 mm/s on average, and its splittings were typically a quarter off, and too large for tin(II)."}, "notes": ["The parameters are for atoms at rest. Velocities are for the γ ray of 23.87 keV. The splitting has the sign of eQVzz, for the excited level's tabulated quadrupole moment Q of −132 mb (Stone, IAEA, INDC(NDS)-0833, 2021).", "The isomer shift is against CaSnO₃ or SnO₂, from the density at the nucleus by a straight line that is fitted to the measured shifts of 27 sites. How well it ranks similar crystals hasn't been tested.", "Spin–orbit coupling is left out, which can move the gradients at and beside Au and Sn. In our tests it moved some heavy elements' by next to nothing, and Bi's in Bi₂Se₃ by over half."], "values": {"sites": {"Sn": {"isomer_shift_mm_per_s": 1.99, "quadrupole_splitting_mm_per_s": -0.35, "Vzz_1e21_V_per_m2": 4.28, "asymmetry": 0, "Vzz_axis": "along c (towards a neighbouring Au)"}}}, "structure": {"origin_choice": 2, "cell": {"a": 4.764, "c": 10.833}, "sites": [["Ba", "2c", 0.25, 0.25, 0.2575], ["Au", "2a", 0.75, 0.25, 0], ["Au", "2c", 0.25, 0.25, 0.6088], ["Sn", "2c", 0.25, 0.25, 0.8673], ["Ge", "2b", 0.75, 0.25, 0.5]], "relaxed_in": "r²SCAN", "starting_structure": "a calculated one from the Open Quantum Materials Database"}, "ground_state": {"method": "r²SCAN", "program": "dft", "energy_above_hull_meV_per_atom": 7, "magnetic_order": "none"}, "notes_on_the_results": {"notes": ["By Löwdin's projections, Sn's valence shell holds 1.51 s and 2.96 p electrons, of which the p orbital along the axis of Vzz holds 0.95 electrons, and the two across it 1.00 each on average. These counts move charge from anions to cations, so they compare only between sites with like neighbours, and to about 0.03 electron. In our tests an imbalance of under 0.2 electron followed the gradient poorly. In a few test crystals an s electron was worth about +3.6 mm/s of shift, and a p electron −0.4."]}, "run_times": {"this_property": ["r²SCAN single point with electric field gradients, 2 runs (10 atoms): 16 s (768 k-points) and 27 s (1,620 k-points) on 16 vCPUs (Intel Xeon).", "r²SCAN single point (10 atoms, 384 k-points): 18 s on 4 vCPUs (AMD EPYC).", "Together these used 13 vCPU-minutes."]}}